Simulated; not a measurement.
{"formula": "Nb3Al", "space_group": "Pm-3n", "property": "relaxed structure and ground state", "method": {"name": "BEEF-vdW", "program": "VASP 6.6.1", "in_general": "The crystal is relaxed with density functional theory in VASP, a plane-wave PAW code, using BEEF-vdW, a nonlocal van der Waals functional that was trained on molecules, solids and surfaces, with spin. DFT starts from a learned potential's guess (PET-MAD or PET-OMat) where that lies near the starting structure, and from the starting structure too where the guess goes far. A few collinear magnetic orders are tried wherever a moment survives, and the relaxation keeps the starting symmetry unless such an order lowers it. All this is at 0 K, for perfectly ordered crystals, without zero-point energy, spin–orbit coupling or a Hubbard U. VASP gives the energies, forces and stresses, and our own optimiser moves the atoms and the cell, with the stress corrected for the finite cutoff."}, "structure": {"cell": {"a": 5.201}, "sites": [["Nb", "6c", 0.25, 0, 0.5], ["Al", "2a", 0, 0, 0]], "relaxed_in": "BEEF-vdW", "starting_structure": "a calculated one from the Materials Project", "before_relaxation": {"space_group": "Pm-3n", "cell": {"a": 5.207}, "sites": [["Nb", "6c", 0.25, 0, 0.5], ["Al", "2a", 0, 0, 0]]}}, "values": {"volume_Å3_per_atom": 17.58, "density_g_per_cm3": 7.22, "formation_energy_eV_per_atom": -0.186, "band_gap_eV": 0.0, "magnetic_order": "none"}, "notes_on_the_results": {"notes": ["Relaxed Nb₃Al: space group Pm-3n, 8 atoms in the primitive cell, 17.58 Å³ per atom, 7.22 g/cm³", "Neighbours: Nb has 10 Nb (2 at 2.60 and 8 at 3.18 Å) and 4 Al at 2.91 Å. Al has 12 Nb at 2.91 Å [icosahedron].", "Formation energy: −0.186 eV per atom, from bcc Nb (space group Im-3m) and fcc Al (space group Fm-3m).", "Magnetism: no moments. No lower state came from starting with parallel or opposed spins.", "Band gap (BEEF-vdW): none, so it is a metal. The density of states at the Fermi level, averaged over about 0.1 eV, is 1.78 per eV per atom."]}, "run_times": {"this_calculation": ["VASP, BEEF-vdW single point, 6 runs (8 atoms): from 26 s (32 k-points, spin-polarised, light settings) to 2.3 min (256 k-points, spin-polarised, light settings) on 16 vCPUs, summing to 6.2 min.", "VASP, BEEF-vdW single point, 3 runs (16 atoms, 128 k-points, spin-polarised, light settings): 2.6 to 5.9 min each on 32 vCPUs, summing to 12 min.", "The learned potential PET-OMat, finite-difference Hessian to precondition DFT's relaxation (8 atoms): 11 s on 4 vCPUs (AMD EPYC).", "VASP, BEEF-vdW relaxation (8 atoms, 128 k-points, 4 steps): 74 s on 16 vCPUs (Intel Xeon).", "VASP, BEEF-vdW single point with band energies (8 atoms, 500 k-points, bands at 48 k-points): 86 s on 16 vCPUs (AMD EPYC).", "Together these used 8.6 vCPU-hours."]}}